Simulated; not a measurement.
{"material": "amorphous Ge₄₉S₅₁", "family": "selector and phase-change alloys", "design": {"base": "S", "second": "Ge", "second_percent": 49, "third": null, "third_percent": 0, "fourth": null, "fourth_percent": 0}, "nominal_atomic_percent": {"Ge": 49.0, "S": 51.0}, "method": "One cell of this glass, which learned potentials quenched from the melt and DFT then relaxed. One cell's values scatter about the glass's. The melts were cooled under a load, which was chosen to bring six trial glasses near their measured densities. So fast a quench leaves more disorder than a real glass has, and the composition may really crystallise or unmix. VASP then calculated the cells in r²SCAN+rVV10 at one k-point, without spin. A cell counts as relaxed if no force is over 0.15 eV/Å. A learned potential proposes how the ions follow a strain or a field, and directions in which it slides are pinned. That can leave one cell's modulus a fifth too high. The moduli are Voigt's averages, an upper bound. Neighbours are counted within 0.4 Å of the sum of their covalent radii but not across four-membered rings, and their means are over the atoms. The mean bond length averages each kind of bond's median. The formation energy is from the elements' crystals and molecules, whose runs had their own cutoff and k-meshes, with no correction. The electrons' responses are plain r²SCAN's. The spectrum is of independent electrons on a finer mesh, with the empty bands raised by HSE06's shift. Tauc's line is fitted where α is 100,000 to 400,000 per cm. The index is at 1550 nm, from that spectrum alone. The index leaves out the defects' absorption, below the Tauc gap or under 0.25 eV in r²SCAN. A nearly gapless cell's index can be a fifth from the others'.", "check_against_measurements": {"summary": "Against measurements on chalcogenide films and glasses, this method's mean error, and its root-mean-square error in a change, were: density 3% low and 4% (32 cases, and 1 with no value); Young's modulus 14% low and 20% (32 cases); index 7% high and 11% (18 cases); dielectric constant κ 4% high and 24% (8 cases, and 2 with no value); Tauc gap 22% low and 29% (27 cases). Over amorphous materials of all sorts, they were 1% high and 2% for 50 bond lengths, and 1% high and 13% for 53 coordination numbers. Between like materials the Tauc gap did no better than predicting no change. There were too few cases to judge dielectric constant κ. No formation energy or thermal conductivity was compared.", "properties": {"density": {"bar": "met", "least_change_taken_as_resolved": "10%"}, "Young's modulus": {"bar": "missed, with an error in a change of 20%, against a bar of 13% and 44% for predicting no change", "least_change_taken_as_resolved": "22%"}, "refractive index": {"bar": "missed, with an error in a change of 11%, against a bar of 3.5% and 22% for predicting no change", "least_change_taken_as_resolved": "13%"}, "mean bond length": {"bar": "missed, with an error in a change of 2.7% among films, against a bar of 2% and 22% for predicting no change", "least_change_taken_as_resolved": "4%"}, "mean coordination number": {"bar": "missed, with an error in a change of 13% (15% among films), against a bar of 10% and 69% for predicting no change", "least_change_taken_as_resolved": "17%"}}, "failed": {"Tauc gap, between like materials": "an error in a change of 29%, against a bar of 9% and 24% for predicting no change"}}, "atoms_in_the_cell": {"Ge": 49, "S": 51}, "density_g_per_cm3": 3.679, "youngs_modulus_gpa": 40.355, "mean_coordination": 2.94, "mean_bond_length_angstrom": 2.341, "formation_energy_ev_per_atom": -0.171, "bulk_modulus_gpa": 25.199, "shear_modulus_gpa": 16.363, "failures": [], "structure_from_the_learned_potential": {"cubic_cell_side_angstrom": 13.34, "positions_angstrom": {"Ge": [[2.086, 8.27, 4.629], [7.344, 6.325, 2.633], [1.396, 4.805, 10.95], [1.27, 0.354, 11.0], [6.068, 3.232, 8.06], [0.624, 1.033, 8.699], [2.564, 10.256, 10.01], [11.014, 12.459, 7.116], [4.26, 0.01, 9.493], [8.116, 12.414, 5.048], [7.466, 2.826, 10.301], [5.643, 1.939, 0.308], [2.534, 5.482, 1.099], [4.502, 7.254, 11.461], [1.801, 8.013, 8.968], [6.885, 11.371, 7.995], [8.295, 3.89, 5.335], [9.954, 8.352, 12.373], [4.875, 9.675, 10.904], [11.554, 2.296, 5.081], [7.077, 4.913, 0.612], [1.867, 4.458, 4.732], [11.913, 11.536, 11.246], [0.74, 0.219, 3.135], [12.626, 6.446, 5.287], [9.302, 0.166, 2.265], [4.4, 5.385, 8.199], [3.868, 1.878, 2.097], [2.199, 2.753, 7.485], [10.864, 9.437, 10.302], [4.124, 0.098, 3.93], [11.957, 6.085, 8.826], [10.971, 9.796, 0.835], [9.984, 6.371, 7.351], [10.425, 9.533, 3.315], [9.076, 1.422, 11.701], [0.984, 10.08, 1.615], [6.775, 9.823, 12.715], [0.529, 2.828, 0.669], [8.219, 13.03, 13.27], [6.786, 9.634, 2.124], [1.025, 11.34, 11.556], [10.932, 0.482, 10.337], [4.697, 10.644, 4.975], [12.091, 4.195, 10.743], [6.117, 7.768, 7.064], [9.129, 4.823, 12.56], [9.136, 10.04, 8.529], [4.885, 6.116, 0.355]], "S": [[2.067, 0.477, 4.888], [13.267, 5.336, 7.136], [5.945, 13.134, 13.294], [11.375, 11.889, 0.067], [2.229, 11.106, 0.111], [8.38, 7.812, 8.071], [12.943, 8.704, 0.566], [7.789, 7.891, 11.99], [13.33, 8.553, 5.289], [2.458, 8.627, 2.465], [2.474, 3.798, 12.742], [10.579, 0.059, 5.161], [6.81, 2.37, 6.059], [3.414, 0.9, 11.339], [4.184, 11.429, 2.91], [13.135, 1.599, 12.182], [4.316, 1.585, 7.84], [9.085, 4.319, 7.38], [3.123, 6.409, 5.139], [5.415, 7.479, 2.174], [0.008, 5.319, 3.551], [1.971, 0.887, 1.267], [6.47, 9.321, 5.182], [7.068, 2.956, 1.693], [5.559, 9.517, 8.668], [3.449, 3.99, 2.789], [8.843, 11.239, 3.014], [7.038, 5.69, 4.762], [5.228, 12.661, 5.799], [10.505, 10.326, 6.723], [8.755, 4.729, 10.377], [6.308, 12.679, 9.891], [12.675, 8.276, 9.233], [5.665, 6.064, 9.982], [2.161, 7.039, 11.209], [2.873, 9.888, 5.967], [5.743, 3.26, 11.794], [13.164, 12.455, 7.712], [10.839, 6.266, 12.78], [12.432, 1.64, 2.923], [10.094, 2.864, 13.106], [11.991, 2.205, 9.075], [2.873, 3.883, 9.484], [2.912, 11.91, 8.477], [0.008, 11.411, 3.147], [10.426, 6.746, 5.2], [7.345, 0.531, 3.46], [9.55, 13.155, 8.642], [8.409, 11.175, 11.955], [9.769, 3.266, 3.837], [8.669, 8.126, 2.207]]}}, "structure_relaxed_by_dft": {"cubic_cell_side_angstrom": 13.284, "positions_angstrom": {"Ge": [[2.067, 8.247, 4.629], [7.343, 6.311, 2.621], [1.377, 4.753, 10.927], [1.254, 0.426, 10.913], [6.085, 3.235, 7.972], [0.617, 0.97, 8.59], [2.538, 10.245, 9.989], [10.952, 12.327, 7.02], [4.258, 0.052, 9.452], [8.129, 12.393, 4.977], [7.46, 2.778, 10.224], [5.692, 1.896, 0.325], [2.603, 5.429, 1.157], [4.411, 7.246, 11.428], [1.688, 8.03, 8.928], [6.815, 11.339, 7.978], [8.266, 3.877, 5.301], [9.9, 8.311, 12.342], [4.814, 9.661, 10.92], [11.54, 2.32, 5.034], [7.066, 4.91, 0.561], [1.781, 4.432, 4.717], [11.835, 11.475, 11.208], [0.713, 0.24, 3.106], [12.534, 6.433, 5.275], [9.312, 0.221, 2.208], [4.387, 5.322, 8.126], [3.895, 1.862, 2.079], [2.155, 2.713, 7.364], [10.778, 9.408, 10.246], [4.07, 0.092, 3.914], [11.909, 6.05, 8.924], [10.969, 9.747, 0.829], [9.944, 6.339, 7.371], [10.514, 9.537, 3.339], [9.019, 1.376, 11.619], [1.012, 10.047, 1.586], [6.732, 9.784, 12.737], [0.6, 2.936, 0.727], [8.245, 12.923, 13.205], [6.859, 9.677, 2.257], [1.003, 11.375, 11.499], [10.813, 0.385, 10.228], [4.674, 10.605, 4.952], [12.08, 3.783, 10.908], [6.016, 7.725, 7.076], [9.105, 4.808, 12.47], [9.041, 9.963, 8.455], [4.887, 6.124, 0.363]], "S": [[2.001, 0.441, 4.899], [13.162, 5.306, 7.122], [5.946, 13.026, 13.272], [11.325, 11.894, 0.084], [2.255, 11.11, 0.092], [8.281, 7.74, 8.067], [12.959, 8.693, 0.454], [7.728, 7.837, 11.989], [13.269, 8.542, 5.308], [2.454, 8.574, 2.457], [2.548, 3.763, 12.729], [10.634, 0.014, 5.057], [6.798, 2.312, 5.992], [3.408, 0.922, 11.309], [4.141, 11.367, 2.887], [13.07, 1.683, 12.138], [4.313, 1.586, 7.774], [9.076, 4.243, 7.347], [3.087, 6.376, 5.144], [5.416, 7.47, 2.189], [13.246, 5.352, 3.494], [1.944, 0.918, 1.253], [6.455, 9.298, 5.196], [7.086, 2.969, 1.704], [5.509, 9.481, 8.667], [3.499, 3.935, 2.869], [8.934, 11.211, 2.975], [6.983, 5.655, 4.75], [5.181, 12.629, 5.774], [10.392, 10.202, 6.609], [8.694, 4.728, 10.303], [6.287, 12.646, 9.899], [12.568, 8.371, 9.049], [5.588, 6.053, 9.943], [2.078, 6.998, 11.195], [2.86, 9.855, 5.973], [5.745, 3.239, 11.779], [13.061, 12.264, 7.749], [10.799, 6.243, 12.797], [12.368, 1.678, 2.857], [10.104, 2.843, 13.008], [11.915, 2.13, 9.033], [2.8, 3.912, 9.372], [2.913, 11.898, 8.426], [13.273, 11.361, 3.113], [10.337, 6.781, 5.207], [7.314, 0.495, 3.362], [9.462, 13.121, 8.486], [8.36, 11.082, 11.834], [9.752, 3.299, 3.789], [8.688, 8.119, 2.311]]}}, "run_times": ["melt and quench on a learned NEP in LAMMPS, and an anneal on PET-MAD-S 1.6, 6 runs (100 atoms): 829 to 928 s each on 4 vCPUs (Intel Xeon).", "r²SCAN+rVV10 relaxation in VASP, 6 runs (100 atoms): 353 to 1,541 s each on 16 vCPUs (AMD EPYC, Intel Xeon).", "r²SCAN response to a field in VASP, 4 runs (100 atoms): 1,248 to 2,606 s each on 16 vCPUs (AMD EPYC, Intel Xeon).", "r²SCAN+rVV10 force constants in VASP, 4 runs (100 atoms): 432 to 709 s each on 16 vCPUs (AMD EPYC, Intel Xeon).", "r²SCAN+rVV10 elastic constants in VASP, 6 runs (100 atoms): 592 to 1,098 s each on 16 vCPUs (AMD EPYC, Intel Xeon).", "HSE06 levels in VASP, 4 runs (100 atoms): 120 to 210 s each on 16 vCPUs (AMD EPYC, Intel Xeon).", "r²SCAN optical spectrum in VASP, 4 runs (100 atoms): 342 to 619 s each on 16 vCPUs (AMD EPYC, Intel Xeon)."]}